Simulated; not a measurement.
{"series": "A free film of wurtzite (P6₃mc) AlN with (0001) faces, 6 layers of cations thick, in a 2×2 cell, at its crystal's own lattice, with n × (Cl⁻ added on the polarisation's positive face and H⁺ added on its negative one) in the cell", "what_changes": "the number n", "about": "These values are gathered from the members' own records, and the series may have further members that aren't given here. A pair of members is compared in the methods that have both. The methods disagree on it if two put it in opposite orders, each by more than any stated margin, and it's otherwise too close to tell if one is within that margin. Signs are counted likewise. A percentage is null where the mean size is within the margin. Agreement between methods doesn't show that they're right.", "quantities": [{"quantity": "the film's energy over the compound's usual crystal, against free HCl at 0 K, in meV per cation", "methods_and_checks": ["Single points, in VASP unless another code is named, on r²SCAN+rVV10 structures that the learned potential PET-MAD searched, at 0 K with static nuclei. One-shot HSE06 is HSE06's energy and levels on r²SCAN+rVV10's orbitals, without self-consistency. It hasn't been checked against measurements. A search with twice the effort, from another seed, found a lower form, by over 0.02 J/m², in 3 of 34 films with an ending or moved ions that keep their phase. The largest gain was 0.09 J/m², or 8% of their mean surface energy. The records give the forms so found, but a film with no such start may have missed as much."], "members": [{"member": "n = 1", "note": "It has left its phase, as it was cut. The bare film that its change counts from is only metastable, 0.69 J/m² over one that has left the phase, in r²SCAN+rVV10.", "r²SCAN+rVV10": 308.5, "r²SCAN": 274.2, "PBEsol": 279.6, "LDA": 292.1, "one-shot HSE06": 265.3, "HSE06": 264.7}, {"member": "n = 2", "note": "Its faces have over 11 μC/cm² of uncancelled charge. The bare film that its change counts from is only metastable, 0.69 J/m² over one that has left the phase, in r²SCAN+rVV10.", "r²SCAN+rVV10": 179.0, "r²SCAN": 159.7, "PBEsol": 155.5, "LDA": 147.0, "one-shot HSE06": 155.6, "HSE06": 154.7}, {"member": "n = 3", "note": "The bare film that its change counts from is only metastable, 0.69 J/m² over one that has left the phase, in r²SCAN+rVV10.", "r²SCAN+rVV10": 24.2, "r²SCAN": 12.5, "PBEsol": 9.1, "LDA": -3.8, "one-shot HSE06": 17.2, "HSE06": 16.7}, {"member": "n = 4", "note": "Its faces have over 11 μC/cm² of uncancelled charge. The gap of the film is closed in r²SCAN+rVV10, so electrons may have moved between its faces or into empty states. Its k-mesh is then too coarse, so its energies and the vacuum's step are unsure, and no band edge is given. The bare film that its change counts from is only metastable, 0.69 J/m² over one that has left the phase, in r²SCAN+rVV10.", "r²SCAN+rVV10": 96.1, "r²SCAN": 97.3, "PBEsol": 64.8, "LDA": 32.2}], "agreement": {"margin": 3.0, "all methods": {"on_each_member's_sign": {"agree": 3, "disagree": 1}, "on_each_pair's_order": {"agree": 6, "disagree": 0}}, "r²SCAN against r²SCAN+rVV10": {"on_each_member's_sign": {"agree": 4, "disagree": 0}, "on_each_pair's_order": {"agree": 6, "disagree": 0}, "mean_difference": -16.0, "mean_absolute_difference_as_percent_of_the_mean_size": 10.9, "mean_absolute_difference_in_changes_between_members_as_percent_of_their_mean_size": 12.2}, "PBEsol against r²SCAN+rVV10": {"on_each_member's_sign": {"agree": 4, "disagree": 0}, "on_each_pair's_order": {"agree": 6, "disagree": 0}, "mean_difference": -24.7, "mean_absolute_difference_as_percent_of_the_mean_size": 16.3, "mean_absolute_difference_in_changes_between_members_as_percent_of_their_mean_size": 5.8}, "LDA against r²SCAN+rVV10": {"on_each_member's_sign": {"agree": 3, "disagree": 1}, "on_each_pair's_order": {"agree": 6, "disagree": 0}, "mean_difference": -35.1, "mean_absolute_difference_as_percent_of_the_mean_size": 23.1, "mean_absolute_difference_in_changes_between_members_as_percent_of_their_mean_size": 15.7}, "one-shot HSE06 against r²SCAN+rVV10": {"on_each_member's_sign": {"agree": 3, "disagree": 0}, "on_each_pair's_order": {"agree": 3, "disagree": 0}, "mean_difference": -24.5, "mean_absolute_difference_as_percent_of_the_mean_size": 14.4, "mean_absolute_difference_in_changes_between_members_as_percent_of_their_mean_size": 12.7}, "HSE06 against r²SCAN+rVV10": {"on_each_member's_sign": {"agree": 3, "disagree": 0}, "on_each_pair's_order": {"agree": 3, "disagree": 0}, "mean_difference": -25.2, "mean_absolute_difference_as_percent_of_the_mean_size": 14.8, "mean_absolute_difference_in_changes_between_members_as_percent_of_their_mean_size": 12.8}}}, {"quantity": "the film's gap, in eV", "methods_and_checks": ["Single points, in VASP unless another code is named, on r²SCAN+rVV10 structures that the learned potential PET-MAD searched, at 0 K with static nuclei. One-shot HSE06 is HSE06's energy and levels on r²SCAN+rVV10's orbitals, without self-consistency. The crystals' ionisation energies in HSE06, one-shot or self-consistent, against 9 from photoemission on oxides and GaN: 7% off on average (our mark is 10%), and 3 are too large in size; the changes between them are 71% off (mark 50%), and 24 of 27 go the right way. This missed our marks. A search with twice the effort, from another seed, found a lower form, by over 0.02 J/m², in 3 of 34 films with an ending or moved ions that keep their phase. The largest gain was 0.09 J/m², or 8% of their mean surface energy. The records give the forms so found, but a film with no such start may have missed as much. With hydrogen on the faces, the levels depend on which of several nearly tied arrangements is lowest. In 33 of our first 94 watered films with several forms, those within 0.1 eV of each other differed by over 0.5 eV in the vacuum's step, and by up to 1.9 eV, or 30% of an ionisation energy. One-shot gaps are wider than self-consistent ones by 10% in TiO2, 32% in CeO2, and within 5% of them in our other compounds that had both."], "members": [{"member": "n = 1", "note": "It has left its phase, as it was cut. The bare film that its change counts from is only metastable, 0.69 J/m² over one that has left the phase, in r²SCAN+rVV10.", "r²SCAN+rVV10": 2.62, "one-shot HSE06": 3.26, "HSE06": 3.19}, {"member": "n = 2", "note": "Its faces have over 11 μC/cm² of uncancelled charge. The bare film that its change counts from is only metastable, 0.69 J/m² over one that has left the phase, in r²SCAN+rVV10.", "r²SCAN+rVV10": 0.74, "one-shot HSE06": 1.47, "HSE06": 1.41}, {"member": "n = 3", "note": "The bare film that its change counts from is only metastable, 0.69 J/m² over one that has left the phase, in r²SCAN+rVV10.", "r²SCAN+rVV10": 2.76, "one-shot HSE06": 3.38, "HSE06": 3.25}, {"member": "n = 4", "note": "Its faces have over 11 μC/cm² of uncancelled charge. The gap of the film is closed in r²SCAN+rVV10, so electrons may have moved between its faces or into empty states. Its k-mesh is then too coarse, so its energies and the vacuum's step are unsure, and no band edge is given. The bare film that its change counts from is only metastable, 0.69 J/m² over one that has left the phase, in r²SCAN+rVV10."}], "agreement": {"margin": 0.05, "all methods": {"on_each_member's_sign": {"agree": 3, "disagree": 0}, "on_each_pair's_order": {"agree": 3, "disagree": 0}}, "one-shot HSE06 against r²SCAN+rVV10": {"on_each_member's_sign": {"agree": 3, "disagree": 0}, "on_each_pair's_order": {"agree": 3, "disagree": 0}, "mean_difference": 0.663, "mean_absolute_difference_as_percent_of_the_mean_size": 32.5, "mean_absolute_difference_in_changes_between_members_as_percent_of_their_mean_size": 5.4}, "HSE06 against r²SCAN+rVV10": {"on_each_member's_sign": {"agree": 3, "disagree": 0}, "on_each_pair's_order": {"agree": 3, "disagree": 0}, "mean_difference": 0.577, "mean_absolute_difference_as_percent_of_the_mean_size": 28.3, "mean_absolute_difference_in_changes_between_members_as_percent_of_their_mean_size": 8.9}}}, {"quantity": "the energy of the change from the bare film, against free HCl at 0 K, in eV for each pair of charges", "methods_and_checks": ["Single points, in VASP unless another code is named, on r²SCAN+rVV10 structures that the learned potential PET-MAD searched, at 0 K with static nuclei. One-shot HSE06 is HSE06's energy and levels on r²SCAN+rVV10's orbitals, without self-consistency. It hasn't been checked against measurements. A search with twice the effort, from another seed, found a lower form, by over 0.02 J/m², in 3 of 34 films with an ending or moved ions that keep their phase. The largest gain was 0.09 J/m², or 8% of their mean surface energy. The records give the forms so found, but a film with no such start may have missed as much."], "members": [{"member": "n = 1", "note": "It has left its phase, as it was cut. The bare film that its change counts from is only metastable, 0.69 J/m² over one that has left the phase, in r²SCAN+rVV10.", "r²SCAN+rVV10": -9.247, "r²SCAN": -9.356, "PBEsol": -8.314, "LDA": -8.426}, {"member": "n = 2", "note": "Its faces have over 11 μC/cm² of uncancelled charge. The bare film that its change counts from is only metastable, 0.69 J/m² over one that has left the phase, in r²SCAN+rVV10.", "r²SCAN+rVV10": -6.178, "r²SCAN": -6.052, "PBEsol": -5.646, "LDA": -5.955}, {"member": "n = 3", "note": "The bare film that its change counts from is only metastable, 0.69 J/m² over one that has left the phase, in r²SCAN+rVV10.", "r²SCAN+rVV10": -5.356, "r²SCAN": -5.212, "PBEsol": -4.936, "LDA": -5.176}, {"member": "n = 4", "note": "Its faces have over 11 μC/cm² of uncancelled charge. The gap of the film is closed in r²SCAN+rVV10, so electrons may have moved between its faces or into empty states. Its k-mesh is then too coarse, so its energies and the vacuum's step are unsure, and no band edge is given. The bare film that its change counts from is only metastable, 0.69 J/m² over one that has left the phase, in r²SCAN+rVV10.", "r²SCAN+rVV10": -3.586, "r²SCAN": -3.401, "PBEsol": -3.367, "LDA": -3.666}], "agreement": {"margin": 0.03, "all methods": {"on_each_member's_sign": {"agree": 4, "disagree": 0}, "on_each_pair's_order": {"agree": 6, "disagree": 0}}, "r²SCAN against r²SCAN+rVV10": {"on_each_member's_sign": {"agree": 4, "disagree": 0}, "on_each_pair's_order": {"agree": 6, "disagree": 0}, "mean_difference": 0.0865, "mean_absolute_difference_as_percent_of_the_mean_size": 2.3, "mean_absolute_difference_in_changes_between_members_as_percent_of_their_mean_size": 5.1}, "PBEsol against r²SCAN+rVV10": {"on_each_member's_sign": {"agree": 4, "disagree": 0}, "on_each_pair's_order": {"agree": 6, "disagree": 0}, "mean_difference": 0.526, "mean_absolute_difference_as_percent_of_the_mean_size": 8.6, "mean_absolute_difference_in_changes_between_members_as_percent_of_their_mean_size": 12.7}, "LDA against r²SCAN+rVV10": {"on_each_member's_sign": {"agree": 4, "disagree": 0}, "on_each_pair's_order": {"agree": 6, "disagree": 0}, "mean_difference": 0.286, "mean_absolute_difference_as_percent_of_the_mean_size": 5.4, "mean_absolute_difference_in_changes_between_members_as_percent_of_their_mean_size": 15.4}}}, {"quantity": "the vacuum's level beside the polarisation's negative face, over that beside its positive one, in eV", "methods_and_checks": ["Single points, in VASP unless another code is named, on r²SCAN+rVV10 structures that the learned potential PET-MAD searched, at 0 K with static nuclei. One-shot HSE06 is HSE06's energy and levels on r²SCAN+rVV10's orbitals, without self-consistency. It hasn't been checked against measurements. A search with twice the effort, from another seed, found a lower form, by over 0.02 J/m², in 3 of 34 films with an ending or moved ions that keep their phase. The largest gain was 0.09 J/m², or 8% of their mean surface energy. The records give the forms so found, but a film with no such start may have missed as much. With hydrogen on the faces, the levels depend on which of several nearly tied arrangements is lowest. In 33 of our first 94 watered films with several forms, those within 0.1 eV of each other differed by over 0.5 eV in the vacuum's step, and by up to 1.9 eV, or 30% of an ionisation energy."], "members": [{"member": "n = 1", "note": "It has left its phase, as it was cut. The bare film that its change counts from is only metastable, 0.69 J/m² over one that has left the phase, in r²SCAN+rVV10.", "r²SCAN+rVV10": -3.99, "r²SCAN": -4.02, "PBEsol": -3.8, "LDA": -3.8}, {"member": "n = 2", "note": "Its faces have over 11 μC/cm² of uncancelled charge. The bare film that its change counts from is only metastable, 0.69 J/m² over one that has left the phase, in r²SCAN+rVV10.", "r²SCAN+rVV10": 1.12, "r²SCAN": 1.11, "PBEsol": 0.81, "LDA": 0.88}, {"member": "n = 3", "note": "The bare film that its change counts from is only metastable, 0.69 J/m² over one that has left the phase, in r²SCAN+rVV10.", "r²SCAN+rVV10": -4.43, "r²SCAN": -4.46, "PBEsol": -4.27, "LDA": -4.28}, {"member": "n = 4", "note": "Its faces have over 11 μC/cm² of uncancelled charge. The gap of the film is closed in r²SCAN+rVV10, so electrons may have moved between its faces or into empty states. Its k-mesh is then too coarse, so its energies and the vacuum's step are unsure, and no band edge is given. The bare film that its change counts from is only metastable, 0.69 J/m² over one that has left the phase, in r²SCAN+rVV10.", "r²SCAN+rVV10": -4.9, "r²SCAN": -5.03, "PBEsol": -4.7, "LDA": -4.74}], "agreement": {"margin": 0.05, "all methods": {"on_each_member's_sign": {"agree": 4, "disagree": 0}, "on_each_pair's_order": {"agree": 6, "disagree": 0}}, "r²SCAN against r²SCAN+rVV10": {"on_each_member's_sign": {"agree": 4, "disagree": 0}, "on_each_pair's_order": {"agree": 6, "disagree": 0}, "mean_difference": -0.05, "mean_absolute_difference_as_percent_of_the_mean_size": 1.4, "mean_absolute_difference_in_changes_between_members_as_percent_of_their_mean_size": 1.9}, "PBEsol against r²SCAN+rVV10": {"on_each_member's_sign": {"agree": 4, "disagree": 0}, "on_each_pair's_order": {"agree": 6, "disagree": 0}, "mean_difference": 0.06, "mean_absolute_difference_as_percent_of_the_mean_size": 6.0, "mean_absolute_difference_in_changes_between_members_as_percent_of_their_mean_size": 8.4}, "LDA against r²SCAN+rVV10": {"on_each_member's_sign": {"agree": 4, "disagree": 0}, "on_each_pair's_order": {"agree": 6, "disagree": 0}, "mean_difference": 0.065, "mean_absolute_difference_as_percent_of_the_mean_size": 5.1, "mean_absolute_difference_in_changes_between_members_as_percent_of_their_mean_size": 7.0}}}, {"quantity": "the polar shift in the film's middle, as a percentage of the crystal's", "methods_and_checks": ["Single points, in VASP unless another code is named, on r²SCAN+rVV10 structures that the learned potential PET-MAD searched, at 0 K with static nuclei. One-shot HSE06 is HSE06's energy and levels on r²SCAN+rVV10's orbitals, without self-consistency. It hasn't been checked against measurements. A search with twice the effort, from another seed, found a lower form, by over 0.02 J/m², in 3 of 34 films with an ending or moved ions that keep their phase. The largest gain was 0.09 J/m², or 8% of their mean surface energy. The records give the forms so found, but a film with no such start may have missed as much. With hydrogen on the faces, the levels depend on which of several nearly tied arrangements is lowest. In 33 of our first 94 watered films with several forms, those within 0.1 eV of each other differed by over 0.5 eV in the vacuum's step, and by up to 1.9 eV, or 30% of an ionisation energy."], "members": [{"member": "n = 1", "note": "It has left its phase, as it was cut. The bare film that its change counts from is only metastable, 0.69 J/m² over one that has left the phase, in r²SCAN+rVV10."}, {"member": "n = 2", "note": "Its faces have over 11 μC/cm² of uncancelled charge. The bare film that its change counts from is only metastable, 0.69 J/m² over one that has left the phase, in r²SCAN+rVV10.", "r²SCAN+rVV10": 77.0}, {"member": "n = 3", "note": "The bare film that its change counts from is only metastable, 0.69 J/m² over one that has left the phase, in r²SCAN+rVV10.", "r²SCAN+rVV10": 105.0}, {"member": "n = 4", "note": "Its faces have over 11 μC/cm² of uncancelled charge. The gap of the film is closed in r²SCAN+rVV10, so electrons may have moved between its faces or into empty states. Its k-mesh is then too coarse, so its energies and the vacuum's step are unsure, and no band edge is given. The bare film that its change counts from is only metastable, 0.69 J/m² over one that has left the phase, in r²SCAN+rVV10.", "r²SCAN+rVV10": 116.0}]}]}